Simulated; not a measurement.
{"formula": "MnFe3S4", "space_group": "P-43m", "property": "band gap and magnetic moments under pressure", "method": {"name": "r²SCAN, from cells of slightly less and more volume with the shape and atoms relaxed, at 0 K", "program": "dft", "known_error": "In our tests of r²SCAN on nine mostly stiff crystals without moments, the gap's dE/d ln V was on average 1.0 eV from the measured one and its dE/dP 7 meV per GPa, though a soft crystal's error per GPa can be many times that, and those tests say nothing of a magnet's slopes."}, "notes": ["The remaining notes are on the crystal's structure and ground state.", "r²SCAN's large moments can open a gap in a chalcogenide or pnictide of Fe, Co or Ni that is really a metal, as FeSe is, though a real gap may also be over twice as wide.", "r²SCAN can choose the wrong magnetic order, or give one to a crystal that really has none."], "caution": "Some of these results are doubtful; see the notes after them.", "values": {"gap_slope_with_pressure_meV_per_GPa": -23.9, "gap_slope_with_log_volume_eV": 0.87, "least_direct_gap_slope_with_log_volume_eV": 0.87, "log_moment_slope_with_log_volume": 0.41, "hydrostatic_bulk_modulus_GPa": 36.5}, "structure": {"cell": {"a": 5.416}, "sites": [["Mn", "1a", 0, 0, 0], ["Fe", "3d", 0.5, 0, 0], ["S", "4e", 0.2438, 0.2438, 0.2438]], "relaxed_in": "r²SCAN", "starting_structure": "a calculated one from the Alexandria database"}, "ground_state": {"method": "r²SCAN", "program": "dft", "energy_above_hull_meV_per_atom": 98, "band_gap_eV": 0.47, "magnetic_order": "antiferromagnetic"}, "notes_on_the_results": {"notes": ["With 2% less and more volume (steps of 0.02 in ln V), and the shape and atoms relaxed, in the same magnetic order, the pressure changes by +0.76 and −0.70 GPa, which is a bulk modulus of 36.5 GPa.", "The r²SCAN gap changes by −17 meV when squeezed and by +18 meV when stretched, so dE/d ln V is 0.87 eV and dE/dP is −23.9 meV per GPa.", "The gap stays direct, so the least direct gap has nearly the same slope.", "The integral of the spin density's size, which is 1.74 μB per atom, changes by −0.83% when squeezed and by +0.79% when stretched, so d ln m/d ln V is 0.41.", "A slope of under 1 eV in the volume is within the method's error, so even its sign is unsure.", "The remaining notes are on the crystal's structure and ground state.", "In its magnetic order, a distortion strains the crystal by up to 2.0% and shifts atoms by up to 0.03 Å, which is averaged out in the structure that is given."]}, "run_times": {"this_property": ["r²SCAN relaxation in a fixed cell, 6 runs (16 atoms, 144 k-points, spin-polarised): from 26 s (2 steps) to 70 s (5 steps) on 16 vCPUs (Intel Xeon), summing to 4.5 min.", "r²SCAN single point with band energies, 3 runs (16 atoms, 144 k-points, spin-polarised): from 16 s (bands at 20 k-points) to 31 s (bands at 46 k-points) on 16 vCPUs, summing to 70 s.", "Together these used 90 vCPU-minutes."]}}